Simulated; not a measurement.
{"formula": "ScZnGaGe", "space_group": "Pmmm", "property": "optical response and colour of a metal", "method": {"name": "r²SCAN", "program": "dft", "known_error": "In our tests on 21 metals, its reflectance near 633 nm missed the measured one by 4 percentage points in the median, but by 19 to 28 in copper, TiN and AuAl₂, and in an earlier test by 38 in VN."}, "notes": ["The spectrum is that of independent particles, without local fields or spin–orbit coupling. The free electrons' damping isn't calculated, but taken as 0.1 eV. The transitions between bands are smeared by 0.1 eV, and their lifetimes, which would smooth peaks and dips, are left out.", "A reflectance is a flat surface's at normal incidence, and the colour is that of its mirror reflection in daylight. They and ε are means over polarisations. The film is free-standing and has that mean ε, and the sunlight is AM1.5G. The sphere is far smaller than the wavelength, and a value for a range is a mean over photon energy.", "The lowest plasmon is taken as the first energy at which ε₁ rises through zero with an ε₂ under 2, or under 5 if that zero is sharp. The strongest peak of energy loss can lie far higher. Over 8 eV ε₁ often grazes zero, so the plasmon can be many eV wide, and another zero could have counted. Its energy hasn't been tested against measurement."], "values": {"unscreened_plasma_energy_of_free_electrons_eV": 6.85, "least_unscreened_plasma_energy_over_polarisations_eV": 6.56, "polarisation_of_plasmon_and_onset": "none, as they are those of the mean ε", "lowest_plasmon_eV": 15.15, "interband_onset_eV": null, "reflectance_percent": {"450 nm": 65, "550 nm": 66, "633 nm": 67, "650 nm": 67}, "permittivity_at_633_nm": {"ε1": -12, "ε2": 29}, "interband_ε2": {"0.5 eV": 43, "0.75 eV": 35, "1 eV": 28, "1.25 eV": 31, "1.5 eV": 34, "2 eV": 27, "3 eV": 14, "5 eV": 10}, "plasmonic_quality_−ε1/ε2_at_633_nm": 0.41, "colour_CIELAB": {"L*": 85, "a*": 0, "b*": 1, "C*": 1}, "sunlight_absorbed_by_an_opaque_piece_percent": 30, "daylight_through_a_10_nm_film_percent": 16, "width_of_hyperbolic_range_eV": 0.0, "absorption_of_a_small_sphere_in_water_um2_per_um3": {"400 to 700 nm": 12, "700 to 1350 nm": 3.9}, "mean_interband_ε2_from_800_to_2500_nm": 33}, "structure": {"cell": {"a": 3.945, "b": 4.006, "c": 4.252}, "sites": [["Sc", "1a", 0, 0, 0], ["Zn", "1g", 0, 0.5, 0.5], ["Ga", "1d", 0.5, 0, 0.5], ["Ge", "1f", 0.5, 0.5, 0]], "relaxed_in": "r²SCAN", "starting_structure": "a calculated one from the Alexandria database"}, "ground_state": {"method": "r²SCAN", "program": "dft", "energy_above_hull_meV_per_atom": 54, "magnetic_order": "none"}, "notes_on_the_results": {"notes": ["The free electrons' plasma energy is 6.85 eV (7.1 along a, 6.6 along b and 6.8 along c). With the transitions between bands, the lowest plasmon lies at 15.15 eV, where the mean ε₁ rises through zero and ε₂, with the free electrons' part, is 0.27.", "The mean ε₂ of the transitions between bands is already over 1 at 0.3 eV, the lowest energy that is looked at, so no onset is given. A clear window, in which it stays under 1 just above the plasmon, is looked for only where the plasmon lies under 5 eV.", "At 633 nm, depending on the polarisation, it reflects 64% along a, 66% along b and 72% along c, a contrast of 8 points.", "The absorption of a small sphere of it in water has no strong, clear peak between 0.5 and 5 eV, but rises to 51 μm² per μm³ by 5 eV. The sphere's plasmon needs ε₁ near −3.5 and a small ε₂."]}, "run_times": {"this_property": ["r²SCAN single point with independent-particle optics (4 atoms, 896 k-points, 448-point k-mesh for the optics, 52 bands, k·p interpolation between the k-points): 47 s on 4 vCPUs (AMD EPYC)."]}}